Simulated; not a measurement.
{"formula": "CaHf4(PO4)6", "space_group": "R-3", "property": "relaxed structure and formation energy", "method": {"name": "r²SCAN", "program": "dft", "known_error": "On oxides and halides in our tests, it missed measured formation enthalpies by 0.07 eV per atom and volumes by 1% on average. Its competing phases and elements may have used one too. Put on one zero, their energies agreed within 0.13 meV per atom in nine of ten, but about one magnetic run in fifty ended in another state."}, "notes": ["A learned potential took the relaxation's first steps, and DFT finished it. No distortion of lower symmetry was looked for, except any that an order of spins or orbitals brings, so the crystal may be unstable against one.", "The values with spin–orbit coupling rest on a further run, with no atom moved. All the others leave it out.", "The hull is built from a list of measured and predicted phases of these elements, in the same method. Most of those were relaxed by a learned potential and then loosely by DFT, which in a few left the potential's cell as it was.", "In our tests the cohesive energies of 22 transition metals missed by 0.4 eV per atom on average, and a compound carries its elements' errors in proportion.", "A label such as Hf1 counts that element's sites, in the structure's order.", "The formation energy is relative to fcc Ca, hcp Hf, black P (measured enthalpies usually start from red P or else from white P, which lies higher) and O₂ molecules.", "Our list of phases has no other structure of this formula, so none was compared.", "The gap in r²SCAN is typically 20 to 30% too narrow, by our tests."], "structure": {"cell": {"a": 8.798, "c": 22.595}, "sites": [["Ca", "3a", 0, 0, 0], ["Hf", "6c", 0, 0, 0.1482], ["Hf", "6c", 0, 0, 0.3602], ["P", "18f", 0.0096, 0.2923, 0.7474], ["O", "18f", 0.0064, 0.1958, 0.8043], ["O", "18f", 0.0097, 0.8282, 0.9162], ["O", "18f", 0.0438, 0.2131, 0.4088], ["O", "18f", 0.0456, 0.2099, 0.6938]], "relaxed_in": "r²SCAN", "before_relaxation": {"source": "a guess, made by putting other elements into another crystal's structure, and relaxing or resizing it with learned potentials", "space_group": "R-3", "cell": {"a": 8.807, "c": 22.543}, "sites": [["Ca", "3a", 0, 0, 0], ["Hf", "6c", 0, 0, 0.1482], ["Hf", "6c", 0, 0, 0.3603], ["P", "18f", 0.0092, 0.2927, 0.7475], ["O", "18f", 0.0047, 0.1954, 0.8045], ["O", "18f", 0.0132, 0.8306, 0.9164], ["O", "18f", 0.0392, 0.2103, 0.4096], ["O", "18f", 0.0411, 0.2083, 0.6936]]}}, "values": {"formation_energy_eV_per_atom": -3.05, "energy_above_hull_meV_per_atom": 0, "cohesive_energy_eV_per_atom": 6.37, "band_gap_eV": 5.6, "gap_is_direct": true, "least_direct_gap_eV": 5.6, "density_g_per_cm3": 4.35, "volume_Å3_per_atom": 14.42, "magnetic_order": "none", "formation_energy_with_spin_orbit_eV_per_atom": -3.048, "band_gap_with_spin_orbit_eV": 5.58, "least_direct_gap_with_spin_orbit_eV": 5.58, "dimensions_of_bonding": 3, "is_polar": false, "nearest_neighbours_Å": {"P–O": 1.52, "Hf–O": 2.01, "Ca–O": 2.45}, "neighbours": {"Ca": "6 O at 2.45 Å", "Hf1 and Hf2": "6 O at 2.01 to 2.13 Å [HfO₆ octahedron, angles 78 to 96°]", "P": "4 O (2 at 1.52, 1 at 1.53 and 1 at 1.55 Å)", "O1, O3 and O4": "1 P at 1.52 to 1.53 Å and 1 Hf at 2.01 to 2.08 Å (P–O–Hf 150 to 155°)", "O2": "1 P at 1.55 Å, 1 Hf at 2.13 Å (P–O–Hf 139°) and 1 Ca at 2.45 Å"}, "shortest_distances_of_other_pairs_Å": {"Ca–Hf": 3.35}, "lowest_mixture_of_other_formulas": [{"formula": "Hf2O(PO4)2", "space_group": "C2/m", "share_of_atoms": 0.371, "formation_energy_eV_per_atom": -3.12, "structure_is_from": "the Materials Project"}, {"formula": "CaHf(PO4)2", "space_group": "Pnma", "share_of_atoms": 0.343, "formation_energy_eV_per_atom": -3.085, "structure_is_by_analogy": true}, {"formula": "HfP2O7", "space_group": "P2_1/c", "share_of_atoms": 0.286, "formation_energy_eV_per_atom": -2.886, "structure_is_from": "the Materials Project"}], "energy_above_that_mixture_meV_per_atom": -9}, "notes_on_the_results": {"notes": ["Through its 6 O, Ca shares faces with 2 Hf, and corners with 6 P. Through its 6 O, Hf1 shares a face with 1 Ca, and corners with 6 P. Through its 6 O, Hf2 shares corners with 6 P. Through its 4 O, P shares corners with 1 Ca and 4 Hf.", "The relaxed crystal is itself among the listed phases, one built by analogy with a form of CaZr₄P₆O₂₄.", "No moments survive from a start with parallel spins.", "The band gap is direct, at the zone-boundary point k = (0, 0, 1.5). The valence bands are as high at Γ, to within 0.01 eV. Here k is in the reciprocal axes of the conventional cell."]}, "run_times": {"relaxation_and_ground_state": ["The learned potential PET-MAD, first guess at the structure, which DFT may not use (35 atoms): 19 s on 4 vCPUs (AMD EPYC).", "r²SCAN single point, 2 runs (35 atoms): 10 s (25 k-points, spin-polarised) and 20 s (98 k-points) on 16 vCPUs (AMD EPYC).", "r²SCAN single point (35 atoms, 16 k-points): 14 s on 4 vCPUs (AMD EPYC).", "r²SCAN relaxation (35 atoms, 25 k-points, 6 steps): 12 s on 16 vCPUs (AMD EPYC).", "r²SCAN single point with band energies, 2 runs (35 atoms, 25 k-points): 12 s (bands at 14 k-points) and 26 s (bands at 43 k-points) on 16 vCPUs (AMD EPYC).", "r²SCAN+SOC single point with band energies (35 atoms, 16 k-points, bands at 8 k-points): 25 s on 16 vCPUs (AMD EPYC).", "Together these used 30 vCPU-minutes."]}}